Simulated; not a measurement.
{"title": "On α-cristobalite SiO₂(101) with 4.9 F per nm², BCl₃ hands one Cl to one Si atom, and leaves with one of the surface's halogen atoms", "sort": "barrier of a ligand exchange", "process": "A model of a step in thermal atomic layer etching. Materials and reagents are varied systematically, so this pair needn't be a known or workable etch.", "equation": "F* + BCl₃ → Cl* + BFCl₂", "notation": "A star marks what is bound to the surface. Each gas is the one written molecule, though some would condense or form dimers, as those of Al and Ga do strongly.", "surface": "α-cristobalite SiO₂(101) with 4.9 F per nm². The reacting atom is one of the top Si atoms, chosen for its bonds to F. It starts with 3 O and 1 F as neighbours, of which 1 F is terminal. Only paths that hand the ligand to that atom were searched.", "series": [{"series": "On fluorides and fluorinated surfaces, BCl₃ hands one Cl to a metal atom, and leaves with one of the surface's halogen atoms", "what_changes": "the surface", "here": "α-cristobalite SiO₂(101) with 4.9 F per nm²"}, {"series": "On α-cristobalite SiO₂(101) with 4.9 F per nm², a reagent hands one Cl to one Si atom, and leaves with one of the surface's halogen atoms", "what_changes": "the reagent", "here": "BCl₃"}, {"series": "On α-cristobalite SiO₂(101) with 4.9 F per nm², MCl₃ hands one Cl to one Si atom, and leaves with one of the surface's halogen atoms", "what_changes": "the central atom M", "here": "B"}, {"series": "On α-cristobalite SiO₂(101) with 4.9 F per nm², a compound of B hands one Cl to one Si atom, and leaves with one of the surface's halogen atoms", "what_changes": "the ligands that stay", "here": "BCl₃"}, {"series": "On α-cristobalite SiO₂(101) with 4.9 F per nm², BL₃ hands one L to one Si atom, and leaves with one of the surface's halogen atoms", "what_changes": "the ligand L", "here": "Cl"}], "method": {"slab": "The slab was cut from the bulk crystal, with two sheets of tetrahedra. Its lowest layers are held at the bulk's places, and their cut bonds are capped with H. Its top was annealed with the learned potential PET-MAD-S 1.6, and r²SCAN+rVV10 then chose among several forms. For this record DFT relaxed all but the 40 held atoms of the slab's 104 (Si₃₂H₈O₅₆F₈), in a periodic cell of 12.86 by 12.86 Å at 99° (1.63 nm²) that is 25 Å high.", "dft": "Plane-wave PAW DFT, with a cutoff of 570 eV (around which the plane waves fade out), the Γ point alone, Gaussian smearing of 0.02 eV and a dipole correction. Each gas is one molecule in a box, at the same cutoff. Structures were converged on r²SCAN+rVV10's own forces, to 0.03 eV/Å unless a doubt says otherwise, by our optimiser, in which a learned potential only chooses the next point. Each energy is then a single point with a search for lower electronic states, magnetic ones included. The values in HSE06-D3(BJ), rev-vdW-DF2, RPBE and ωB97M-V are such single points on r²SCAN+rVV10's structures, and not those methods' own minima or saddles. RPBE has no dispersion term, so can put a state that dispersion binds, as it does a large adsorbed molecule, far too high. The values on a finer k-mesh are single points on the same structures.", "search": "Paths were searched with the potential PET-MAD (PET-MAD-S 1.6, learned from r²SCAN without spin), with D3(BJ) added. From 3 choices of reacting atoms it relaxed 224 poses with the bonds half made, tried to climb from 33 of them to saddles, and drove the bonds from 20 other starts, and found 41 paths, repeats included. 3 of the lowest paths were then tried in DFT. The record gives one that runs downhill from the gas if there is one, and otherwise the lowest, preferring those without side reactions. Each saddle has a negative curvature in DFT, and was followed down on both sides. A lower path, or another reaction altogether, may exist. Any barrier between the gas and the path's start wasn't searched for in DFT. Where a path's products lie above its saddle, it was ranked mostly by their energy in the potential. The potential also searched for deeper bound states, from about 30 starts in which the ligand had already passed. By the potential, none was deep enough for its rise to the products to exceed the path's largest.", "clusters": "A value “on a cluster” is the slab's in ωB97M-V, plus the named method's less ωB97M-V's on H3BCl3FO3Si, which is cut from each structure around the reacting atoms, with H on its 3 cut bonds. A gas is its own cluster. Those runs are the DFT code's, all-electron and scalar-relativistic, with the functionals in x2c-TZVPPall with added diffuse functions, and with no counterpoise correction. CCSD(T) is on restricted Hartree–Fock orbitals, with a frozen core and frozen natural orbitals, in x2c-TZVPPall, and MP2 adds the step to x2c-QZVPPall with diffuse functions, without extrapolating. Whatever the cluster leaves out, such as most of a molecule's binding by dispersion, stays the hybrid's. As a test of the cut, the change from r²SCAN+rVV10 to ωB97M-V in the barrier differs by 0.01 eV between cluster and slab, or 1% of that value.", "zero_point_terms": "They are harmonic, from the vibrations of 9 atoms at and around the reacting bonds, with all the others held.", "warnings": "The optimiser's points go through the program's interface for dynamics, which can warn of a trajectory's energy whenever the search jumps to an unrelated structure. A real change of electronic state at a given structure shows against its single point, and is then listed as a doubt."}, "known_errors": ["This sort missed our check against the temperatures at which chlorosilanes begin to exchange Cl for F on fluoride powders, which tests only an order. Over 14 cases, the path's highest point over the free reagent in r²SCAN+rVV10 put 16 of 22 like pairs (73%) in the measured order, where the mark was 75% and chance gives 50%. No other reagent or sort of surface was tested. Si(CH₃)₄, which doesn't react, lay above SiCl₄ on 5 of the 5 fluorides that have both values, where the mark was 5 of 6. No single step's measured barrier was found.", "A search with twice the effort and another seed led DFT to a highest saddle or a product over 0.1 eV lower in 8 of 28 repeated cases (by up to 1.19 eV), and to another sort of outcome in 3. On bare oxides alone, it found a lower one in 4 of 7. A finer k-mesh changed 14 cases' energies by 0.003 eV on average (0.4% of their mean size), and by at most 0.01.", "Molecules and crystals passed our check of the changes between like cases, against measured or tabulated enthalpies, which include the vibrations that these energies lack. r²SCAN+rVV10's mean errors, with their shares of the enthalpies' mean size, were 0.17 eV (5%) for 19 sublimations of halides, 0.10 eV (9%) for 13 gaseous dimers and adducts, 0.31 eV (33%) for 9 gas reactions that each exchange two to four F for Cl (half of it from InF₃ alone) and 0.33 eV (35%) for 4 reactions that form gaseous acetylacetonates. In the first two groups its values mostly lie above the enthalpies. On r²SCAN+rVV10's structures the four shares were 4, 8, 50 and 52% in HSE06-D3(BJ); 11, 10, 39 and 46% in rev-vdW-DF2; 43, 42, 41 and 53% in RPBE; 4, 5, 35 and 24% in ωB97M-V.", "Energies are electronic ones, extrapolated to no smearing, with no zero-point, thermal or entropy terms and no spin–orbit coupling. They hold for this slab and coverage, and the slab's size wasn't varied for this case."], "reacting_bonds": {"site_and_mechanism": "B goes to a terminal F of the same Si atom", "bonds_to_form": ["Cl108–Si82", "B105–F102"], "bonds_to_break": ["B105–Cl108"], "bonds_free_to_break_or_stay": ["F102–Si82"]}, "outcome": "One saddle was found on the path.", "values": [{"quantity": "barrier", "definition": "The energy of the saddle less that of the path's start.", "eV": {"r²SCAN+rVV10": 1.44, "CCSD(T) on a cluster": 1.59, "HSE06-D3(BJ)": 1.44, "rev-vdW-DF2": 1.38, "RPBE": 1.54, "ωB97M-V": 1.43, "r²SCAN+rVV10 on a finer k-mesh": 1.44}, "agreement": "The slab's 4 methods with dispersion span 0.06 eV, or 4% of r²SCAN+rVV10's value.", "zero_point_term_to_add_eV": {"r²SCAN+rVV10": -0.01}}, {"quantity": "saddle's energy from the gas", "definition": "The energy of the saddle less that of the reactants apart. It's negative where the saddle lies below the gas's level.", "eV": {"r²SCAN+rVV10": 1.1, "CCSD(T) on a cluster": 1.25, "HSE06-D3(BJ)": 1.08, "rev-vdW-DF2": 1.11, "RPBE": 1.77, "ωB97M-V": 1.08, "r²SCAN+rVV10 on a finer k-mesh": 1.1}, "agreement": "The slab's 4 methods with dispersion agree on the sign, and span 0.03 eV, or 3% of r²SCAN+rVV10's value. RPBE, without dispersion, has the same sign as r²SCAN+rVV10.", "zero_point_term_to_add_eV": {"r²SCAN+rVV10": 0.0}}, {"quantity": "reverse barrier", "definition": "The energy of the saddle less that of the path's end.", "eV": {"r²SCAN+rVV10": 1.5, "CCSD(T) on a cluster": 1.61, "HSE06-D3(BJ)": 1.53, "rev-vdW-DF2": 1.45, "RPBE": 1.6, "ωB97M-V": 1.52, "r²SCAN+rVV10 on a finer k-mesh": 1.5}, "agreement": "The slab's 4 methods with dispersion span 0.08 eV, or 5% of r²SCAN+rVV10's value.", "zero_point_term_to_add_eV": {"r²SCAN+rVV10": -0.02}}, {"quantity": "largest rise", "definition": "Each method's own largest rise from one state to a later one, between the reactants and the products, among the states that it calculated. In r²SCAN+rVV10 it's from the path's start to the saddle.", "eV": {"r²SCAN+rVV10": 1.44, "CCSD(T) on a cluster": 1.59, "HSE06-D3(BJ)": 1.44, "rev-vdW-DF2": 1.38, "RPBE": 1.77, "ωB97M-V": 1.43, "r²SCAN+rVV10 on a finer k-mesh": 1.44}, "agreement": "The slab's 4 methods with dispersion span 0.06 eV, or 4% of r²SCAN+rVV10's value.", "zero_point_term_to_add_eV": {"r²SCAN+rVV10": -0.01}}, {"quantity": "adsorption energy", "definition": "The energy of the path's start less that of the reactants apart. It's negative where the gas binds, before it reacts. Only places near the reacting sites were searched.", "eV": {"r²SCAN+rVV10": -0.34, "CCSD(T) on a cluster": -0.33, "HSE06-D3(BJ)": -0.36, "rev-vdW-DF2": -0.27, "RPBE": 0.23, "ωB97M-V": -0.35, "r²SCAN+rVV10 on a finer k-mesh": -0.34}, "agreement": "The slab's 4 methods with dispersion agree on the sign, and span 0.09 eV, or 26% of r²SCAN+rVV10's value. RPBE, without dispersion, has the opposite sign to r²SCAN+rVV10.", "zero_point_term_to_add_eV": {"r²SCAN+rVV10": 0.01}}, {"quantity": "reaction energy", "definition": "The energy of the products apart less that of the reactants apart. It's negative where the step releases energy. The surface after was relaxed from this path's end, and may not be in its lowest form.", "eV": {"r²SCAN+rVV10": -0.07, "CCSD(T) on a cluster": -0.04, "HSE06-D3(BJ)": -0.12, "rev-vdW-DF2": -0.07, "RPBE": -0.02, "ωB97M-V": -0.11, "r²SCAN+rVV10 on a finer k-mesh": -0.07}, "agreement": "The slab's 4 methods with dispersion agree on the sign, and span 0.05 eV.", "zero_point_term_to_add_eV": {"r²SCAN+rVV10": 0.0}}, {"quantity": "reaction energy before anything leaves", "definition": "The energy of the path's end less that of the reactants apart.", "eV": {"r²SCAN+rVV10": -0.41, "CCSD(T) on a cluster": -0.35, "HSE06-D3(BJ)": -0.45, "rev-vdW-DF2": -0.33, "RPBE": 0.17, "ωB97M-V": -0.45, "r²SCAN+rVV10 on a finer k-mesh": -0.41}, "agreement": "The slab's 4 methods with dispersion agree on the sign, and span 0.12 eV, or 29% of r²SCAN+rVV10's value. RPBE, without dispersion, has the opposite sign to r²SCAN+rVV10.", "zero_point_term_to_add_eV": {"r²SCAN+rVV10": 0.02}}, {"quantity": "desorption energy of what leaves", "definition": "The energy of the products apart less that of the path's end. It includes the surface's relaxation afterwards, and no barrier to it was searched for.", "eV": {"r²SCAN+rVV10": 0.34, "CCSD(T) on a cluster": 0.32, "HSE06-D3(BJ)": 0.32, "rev-vdW-DF2": 0.26, "RPBE": -0.19, "ωB97M-V": 0.34, "r²SCAN+rVV10 on a finer k-mesh": 0.34}, "agreement": "The slab's 4 methods with dispersion agree on the sign, and span 0.08 eV, or 24% of r²SCAN+rVV10's value. RPBE, without dispersion, has the opposite sign to r²SCAN+rVV10.", "zero_point_term_to_add_eV": {"r²SCAN+rVV10": -0.01}}], "rate_constants": {"about": "log₁₀ of rates in s⁻¹ over one saddle at one site, by harmonic transition-state theory. Each takes its method's energies, and r²SCAN+rVV10's quantum vibrations of the atoms that the zero-point terms cover, with those under 50 cm⁻¹ raised to that. The spread is that of the methods with dispersion. It isn't the whole error, since tunnelling, other paths, anharmonic motion and the other atoms' entropy are left out. None is given where a barrier is too low for the theory, or from a molecule that the method binds by under 3kT. They haven't been checked against measurements, and aren't rates of growth or etching.", "tables": [{"of": "From the gas over the saddle. It's for a free site and an ideal gas at 1 Torr, and holds while adsorbed molecules mostly desorb again. None is given where they would mostly fill the site.", "rates": [{"celsius": 150, "log10_per_second": {"r²SCAN+rVV10": -12.8, "CCSD(T) on a cluster": -14.7, "HSE06-D3(BJ)": -12.6, "rev-vdW-DF2": -13.1, "RPBE": -20.9, "ωB97M-V": -12.6}, "spread_in_decades": 2.1}, {"celsius": 250, "log10_per_second": {"r²SCAN+rVV10": -10.2, "CCSD(T) on a cluster": -11.7, "HSE06-D3(BJ)": -10.1, "rev-vdW-DF2": -10.4, "RPBE": -16.8, "ωB97M-V": -10.0}, "spread_in_decades": 1.7}, {"celsius": 350, "log10_per_second": {"r²SCAN+rVV10": -8.4, "CCSD(T) on a cluster": -9.7, "HSE06-D3(BJ)": -8.3, "rev-vdW-DF2": -8.5, "RPBE": -13.9, "ωB97M-V": -8.2}, "spread_in_decades": 1.5}]}, {"of": "From the path's start over the saddle. The molecule can desorb instead, so this doesn't rank gases by how readily they react.", "rates": [{"celsius": 150, "log10_per_second": {"r²SCAN+rVV10": -5.6, "CCSD(T) on a cluster": -7.4, "HSE06-D3(BJ)": -5.6, "rev-vdW-DF2": -5.0, "RPBE": null, "ωB97M-V": -5.5}, "spread_in_decades": 2.4}, {"celsius": 250, "log10_per_second": {"r²SCAN+rVV10": -2.4, "CCSD(T) on a cluster": -3.9, "HSE06-D3(BJ)": -2.4, "rev-vdW-DF2": -1.9, "RPBE": null, "ωB97M-V": -2.3}, "spread_in_decades": 2.0}, {"celsius": 350, "log10_per_second": {"r²SCAN+rVV10": -0.2, "CCSD(T) on a cluster": -1.4, "HSE06-D3(BJ)": -0.2, "rev-vdW-DF2": 0.2, "RPBE": null, "ωB97M-V": -0.2}, "spread_in_decades": 1.6}]}, {"of": "Backwards from the path's end over the saddle. The molecule can desorb instead, so this doesn't rank gases by how readily they react.", "rates": [{"celsius": 150, "log10_per_second": {"r²SCAN+rVV10": -6.6, "CCSD(T) on a cluster": -7.9, "HSE06-D3(BJ)": -6.9, "rev-vdW-DF2": -6.0, "RPBE": null, "ωB97M-V": -6.9}, "spread_in_decades": 1.9}, {"celsius": 250, "log10_per_second": {"r²SCAN+rVV10": -3.3, "CCSD(T) on a cluster": -4.3, "HSE06-D3(BJ)": -3.5, "rev-vdW-DF2": -2.8, "RPBE": null, "ωB97M-V": -3.5}, "spread_in_decades": 1.5}, {"celsius": 350, "log10_per_second": {"r²SCAN+rVV10": -1.0, "CCSD(T) on a cluster": -1.9, "HSE06-D3(BJ)": -1.2, "rev-vdW-DF2": -0.6, "RPBE": null, "ωB97M-V": -1.2}, "spread_in_decades": 1.3}]}]}, "states": {"about": "All of these are r²SCAN+rVV10's, unless a key names another method. An atom's number is its place in the cell, and a bonded neighbour is any atom within about 1.3 times the sum of the covalent radii, which at a saddle can be a mere contact. Energies count from the surface before the step, with any arriving gas far away. An imaginary wavenumber is from DFT's curvature along a direction that the optimiser's model gave, so its size is a lower limit. Stiff vibrations are the harmonic ones above 1300 cm⁻¹, of the atoms around the reacting bonds alone. A slab's gap and edges are those of the whole thin slab at its k-points, surface states and underside included, so they aren't the material's own. Where a molecule has no bound empty level, its LUMO is a state of its box. The dipole is the whole cell's, and is positive where its positive end is on top.", "in_order": [{"state": "the surface before the step", "is": "a minimum", "lengths_Å": {"F102–Si82": 1.57}, "bonded_neighbours_Å": {"Si82": "F102 1.57, O86 1.61, O80 1.61, O58 1.62", "F102": "Si82 1.57"}, "bader_charges_e": {"Si82": 3.37, "F102": -0.86}, "gap_eV": {"r²SCAN+rVV10": 7.07, "HSE06-D3(BJ)": 8.23}, "band_edges_from_the_vacuum_eV": {"r²SCAN+rVV10": {"highest_filled": -9.39, "lowest_empty": -2.32}, "HSE06-D3(BJ)": {"highest_filled": -10.29, "lowest_empty": -2.06}}, "dipole_e_Å": -1.07}, {"state": "the arriving gas", "is": "a molecule of BCl₃", "lengths_Å": {"B105–Cl108": 1.74}, "bonded_neighbours_Å": {"B105": "Cl106 1.74, Cl107 1.74, Cl108 1.74", "Cl108": "B105 1.74"}, "bader_charges_e": {"B105": 2.12, "Cl108": -0.71}, "homo_lumo_gap_eV": {"r²SCAN+rVV10": 5.6, "HSE06-D3(BJ)": 6.52}}, {"state": "the path's start", "is": "a minimum", "energy_eV": -0.34, "lengths_Å": {"Cl108–Si82": 3.67, "B105–F102": 3.42, "B105–Cl108": 1.75, "F102–Si82": 1.57}, "bonded_neighbours_Å": {"Si82": "F102 1.57, O86 1.61, O80 1.61, O58 1.62", "F102": "Si82 1.57", "B105": "Cl106 1.73, Cl107 1.74, Cl108 1.75", "Cl108": "B105 1.75"}, "bader_charges_e": {"Si82": 3.37, "F102": -0.86, "B105": 2.12, "Cl108": -0.7, "sum over the atoms from the gas": 0.02}, "gap_eV": {"r²SCAN+rVV10": 5.57, "HSE06-D3(BJ)": 6.52}, "dipole_e_Å": -0.98}, {"state": "the saddle", "is": "a saddle", "energy_eV": 1.1, "lengths_Å": {"Cl108–Si82": 2.3, "B105–F102": 1.51, "B105–Cl108": 1.98, "F102–Si82": 1.89}, "angles_deg": {"B105–Cl108–Si82": 83, "F102–Si82–Cl108": 72, "Cl108–B105–F102": 90, "Si82–F102–B105": 113}, "imaginary_wavenumber_per_cm": 99, "bonded_neighbours_Å": {"Si82": "O86 1.60, O80 1.63, O58 1.64, F102 1.89, Cl108 2.30", "F102": "B105 1.51, Si82 1.89", "B105": "F102 1.51, Cl106 1.76, Cl107 1.77, Cl108 1.98", "Cl108": "B105 1.98, Si82 2.30"}, "bader_charges_e": {"Si82": 3.31, "F102": -0.88, "B105": 2.17, "Cl108": -0.67}, "gap_eV": {"r²SCAN+rVV10": 5.63, "HSE06-D3(BJ)": 6.57}, "dipole_e_Å": -1.07}, {"state": "the path's end", "is": "a minimum", "energy_eV": -0.41, "lengths_Å": {"Cl108–Si82": 2.02, "B105–F102": 1.32, "B105–Cl108": 3.52, "F102–Si82": 3.92}, "bonded_neighbours_Å": {"Si82": "O86 1.61, O80 1.61, O58 1.62, Cl108 2.02", "F102": "B105 1.32", "B105": "F102 1.32, Cl106 1.74, Cl107 1.74", "Cl108": "Si82 2.02"}, "bader_charges_e": {"Si82": 3.3, "F102": -0.85, "B105": 2.27, "Cl108": -0.77}, "gap_eV": {"r²SCAN+rVV10": 6.31, "HSE06-D3(BJ)": 7.28}, "dipole_e_Å": -0.92}, {"state": "the surface after the step", "is": "a minimum", "lengths_Å": {"Cl108–Si82": 2.01}, "bonded_neighbours_Å": {"Si82": "O86 1.61, O80 1.61, O58 1.62, Cl108 2.01", "Cl108": "Si82 2.01"}, "bader_charges_e": {"Si82": 3.3, "Cl108": -0.77}, "gap_eV": {"r²SCAN+rVV10": 6.82, "HSE06-D3(BJ)": 7.82}, "band_edges_from_the_vacuum_eV": {"r²SCAN+rVV10": {"highest_filled": -9.06, "lowest_empty": -2.23}, "HSE06-D3(BJ)": {"highest_filled": -9.79, "lowest_empty": -1.97}}, "dipole_e_Å": -0.99}, {"state": "the leaving gas", "is": "a molecule of BCl₂F", "lengths_Å": {"B105–F102": 1.31}, "stiff_vibrations_per_cm": [1323], "bonded_neighbours_Å": {"F102": "B105 1.31", "B105": "F102 1.31, Cl106 1.74, Cl107 1.74"}, "bader_charges_e": {"F102": -0.84, "B105": 2.27}, "homo_lumo_gap_eV": {"r²SCAN+rVV10": 6.59, "HSE06-D3(BJ)": 7.53}}]}, "structures": {"about": "Positions in Å of the reacting groups and the atoms that hold them, with the vacuum along +z. The minima and saddles are r²SCAN+rVV10's. The slab is periodic in its plane, so two bonded atoms may be printed a cell apart.", "the path's start": "O58 3.65 1.50 11.74; O80 2.19 3.56 12.38; Si82 3.50 2.72 12.79; O86 4.81 3.65 12.81; F102 3.31 2.15 14.24; B105 4.43 4.81 16.08; Cl106 4.02 3.82 17.44; Cl107 6.10 5.08 15.66; Cl108 3.16 5.53 15.12", "the saddle": "O58 3.66 1.51 11.81; O80 2.27 3.52 12.34; Si82 3.57 2.72 12.91; O86 4.87 3.65 12.85; F102 4.26 1.46 14.14; B105 4.06 1.88 15.58; Cl106 3.24 0.60 16.48; Cl107 5.56 2.57 16.22; Cl108 2.79 3.29 15.00", "the path's end": "O58 3.67 1.53 11.72; O80 2.21 3.58 12.38; Si82 3.51 2.72 12.80; O86 4.81 3.67 12.82; F102 6.99 2.39 14.56; B105 6.50 2.88 15.69; Cl106 6.26 1.80 17.03; Cl107 6.13 4.57 15.78; Cl108 3.26 1.96 14.65"}, "run_times": ["search for a molecule's low forms with the learned potential OrbMol-v2, 2 runs (4 atoms): 10 to 11 s each on 8 vCPUs (AMD EPYC).", "search for the step's paths with the learned potential PET-MAD and D3(BJ) (108 atoms): 1,396 s on 16 vCPUs (Intel Xeon).", "r²SCAN+rVV10 relaxation, with the learned potential PET-MAD choosing the steps, 6 runs (104 to 108 atoms): 36 to 119 s each on 16 vCPUs (AMD EPYC, Intel Xeon).", "r²SCAN+rVV10 single point, with a search for lower electronic states, 12 runs (104 to 108 atoms): 45 to 499 s each on 16 vCPUs (AMD EPYC, AMD EPYC 9755, Intel Xeon).", "r²SCAN+rVV10 relaxation of a molecule in the DFT code, with the learned potential PET-MAD choosing the steps, 3 runs (4 atoms): 17 to 43 s each on 8 vCPUs (AMD EPYC, Intel Xeon).", "r²SCAN+rVV10 single point of a molecule in the DFT code, with a search for lower electronic states, 9 runs (4 atoms): 17 to 54 s each on 8 vCPUs (AMD EPYC, Intel Xeon).", "r²SCAN+rVV10 search for saddles and their ends in the DFT code, with the learned potential PET-MAD choosing the steps (108 atoms): 919 s on 16 vCPUs (Intel Xeon).", "rev-vdW-DF2 single point of a molecule in the DFT code, with a search for lower electronic states, 4 runs (4 atoms): 12 to 36 s each on 8 vCPUs (AMD EPYC).", "RPBE single point of a molecule in the DFT code, with a search for lower electronic states, 4 runs (4 atoms): 7 to 18 s each on 8 vCPUs (AMD EPYC).", "HSE06-D3(BJ) single point of a molecule in the DFT code, with a search for lower electronic states, 4 runs (4 atoms): 13 to 36 s each on 8 vCPUs (AMD EPYC).", "ωB97M-V single point of a molecule in the DFT code, with a search for lower electronic states, 4 runs (4 atoms): 33 to 93 s each on 8 vCPUs (AMD EPYC).", "rev-vdW-DF2 single point, with a search for lower electronic states, 3 runs (104 atoms): 32 to 58 s each on 16 vCPUs (AMD EPYC).", "RPBE single point, with a search for lower electronic states, 3 runs (104 atoms): 19 to 37 s each on 16 vCPUs (AMD EPYC).", "HSE06-D3(BJ) single point, with a search for lower electronic states, 2 runs (104 atoms): 16 to 18 s each on one H200.", "ωB97M-V single point, with a search for lower electronic states, 2 runs (104 atoms): 29 to 30 s each on one H200.", "rev-vdW-DF2 single points on 4 structures in the DFT code, with a search for lower electronic states (108 atoms): 137 s on 16 vCPUs (AMD EPYC).", "RPBE single points on 4 structures in the DFT code, with a search for lower electronic states (108 atoms): 235 s on 16 vCPUs (Intel Xeon).", "HSE06-D3(BJ) single points on 4 structures in the DFT code, with a search for lower electronic states (108 atoms): 818 s on 16 vCPUs (Intel Xeon).", "ωB97M-V single points on 4 structures in the DFT code, with a search for lower electronic states (108 atoms): 2,800 s on 16 vCPUs (AMD EPYC).", "r²SCAN+rVV10 single points on 4 structures in the DFT code, with a search for lower electronic states (108 atoms): 1,076 s on 16 vCPUs (Intel Xeon).", "r²SCAN+rVV10 force constants by finite differences in the DFT code, 5 runs (104 to 108 atoms): 197 to 1,916 s each on 16 vCPUs (AMD EPYC, Intel Xeon).", "r²SCAN+rVV10 force constants by finite differences in the DFT code, 2 runs (4 atoms): 57 to 60 s each on 8 vCPUs (AMD EPYC).", "search for bound states with the learned potential PET-MAD and D3(BJ) (108 atoms): 309 s on 16 vCPUs (Intel Xeon).", "HSE06-D3(BJ) single point, with a search for lower electronic states (104 atoms): 127 s on 16 vCPUs (AMD EPYC).", "ωB97M-V single point, with a search for lower electronic states (104 atoms): 360 s on 16 vCPUs (AMD EPYC).", "search for low forms with the learned potential PET-MAD and D3(BJ) (104 atoms): 664 s on 16 vCPUs (AMD EPYC).", "r²SCAN+rVV10 relaxation of a molecule in the DFT code, with the learned potential OrbMol-v2 choosing the steps, 2 runs (4 atoms): 14 to 22 s each on 16 vCPUs (AMD EPYC).", "single points of a molecule or a capped cluster in HSE06-D3(BJ), ωB97M-V, r²SCAN+rVV10, in a triple-zeta basis, in the DFT code, 7 runs (4 to 12 atoms): 4 to 28 s each on 8 vCPUs (AMD EPYC, Intel Xeon).", "CCSD(T) of a molecule or a capped cluster in a triple-zeta basis, with MP2 in a quadruple-zeta one, in the DFT code, 4 runs (4 to 8 atoms): 8 to 25 s each on 8 vCPUs (AMD EPYC, Intel Xeon).", "CCSD(T) of a molecule or a capped cluster in a triple-zeta basis, with MP2 in a quadruple-zeta one, in the DFT code, 3 runs (12 atoms): 30 to 66 s each on 16 vCPUs (AMD EPYC, Intel Xeon)."]}